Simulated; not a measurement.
{"formula": "CsHgBr3", "space_group": "P3_121", "property": "infrared spectrum", "method": {"name": "r²SCAN+rVV10, from the harmonic vibrations at Γ and the Born charges, with the response to a field in r²SCAN", "program": "dft", "known_error": "In our tests of r²SCAN on 200 measured infrared and Raman lines of 41 crystals, half of the frequencies were within 1.6% and nine in ten within 7%, soft ones worst, but no intensity was compared with a measurement."}, "notes": ["By symmetry, the optical modes are 6A1, seen in Raman spectra alone; 8A2, seen in infrared spectra alone; and 14E, seen in both Raman and infrared spectra.", "Only a few kinds of bond are examined in naming a mode's motion, so it may also stretch others.", "The lines are at their harmonic, transverse frequencies. Stability away from Γ wasn't calculated. Intensities are areas, averaged over directions and for a mole of the formula as it's written. A relative one has the largest as 100, and is null where symmetry forbids the line. Brackets give the direction of the field that is absorbed. Only the main shares of the kinetic energy are given.", "The values leave out spin–orbit coupling.", "The remaining notes are on the crystal's structure and ground state.", "The gap of a halide in r²SCAN+rVV10 is typically 25 to 35% too narrow, by our tests."], "caution": "Some of these results are doubtful; see the notes after them.", "values": {"infrared_active_lines": 22, "strongest_line_cm-1": 48, "its_intensity_km_per_mol": 63.1, "total_intensity_km_per_mol": 369, "highest_polar_longitudinal_frequency_cm-1": 219, "lines": [{"frequency_cm-1": 23, "symmetry": "E (⊥ c)", "relative_intensity": 1, "raman_active": true, "kinetic_energy": "Br 78%"}, {"frequency_cm-1": 25, "symmetry": "A1", "relative_intensity": null, "raman_active": true, "kinetic_energy": "Cs 56%, Br 42%"}, {"frequency_cm-1": 27, "symmetry": "E (⊥ c)", "relative_intensity": 12, "raman_active": true, "kinetic_energy": "Br 65%, Cs 25%"}, {"frequency_cm-1": 28, "symmetry": "A2 (∥ c)", "relative_intensity": 18, "raman_active": false, "kinetic_energy": "Hg 59%, Br 32%"}, {"frequency_cm-1": 30, "symmetry": "E (⊥ c)", "relative_intensity": 0, "raman_active": true, "kinetic_energy": "Cs 67%, Hg 24%"}, {"frequency_cm-1": 32, "symmetry": "A2 (∥ c)", "relative_intensity": 4, "raman_active": false, "kinetic_energy": "Cs 81%, Br 15%"}, {"frequency_cm-1": 37, "symmetry": "A1", "relative_intensity": null, "raman_active": true, "kinetic_energy": "Br 85%"}, {"frequency_cm-1": 37, "symmetry": "E (⊥ c)", "relative_intensity": 26, "raman_active": true, "kinetic_energy": "Cs 51%, Br 27%, Hg 23%"}, {"frequency_cm-1": 40, "symmetry": "A2 (∥ c)", "relative_intensity": 0, "raman_active": false, "kinetic_energy": "Br 74%, Cs 17%"}, {"frequency_cm-1": 42, "symmetry": "E (⊥ c)", "relative_intensity": 2, "raman_active": true, "kinetic_energy": "Br 53%, Cs 45%"}, {"frequency_cm-1": 46, "symmetry": "A1", "relative_intensity": null, "raman_active": true, "kinetic_energy": "Br 58%, Cs 40%"}, {"frequency_cm-1": 48, "symmetry": "E (⊥ c)", "relative_intensity": 100, "raman_active": true, "kinetic_energy": "Br 41%, Hg 31%, Cs 28%"}, {"frequency_cm-1": 56, "symmetry": "A2 (∥ c)", "relative_intensity": 9, "raman_active": false, "kinetic_energy": "Hg 37%, Br 34%, Cs 29%"}, {"frequency_cm-1": 61, "symmetry": "E (⊥ c)", "relative_intensity": 3, "raman_active": true, "kinetic_energy": "Br 70%, Hg 19%"}, {"frequency_cm-1": 62, "symmetry": "E (⊥ c)", "relative_intensity": 30, "raman_active": true, "kinetic_energy": "Br 79%, Hg 16%"}, {"frequency_cm-1": 65, "symmetry": "A1", "relative_intensity": null, "raman_active": true, "kinetic_energy": "Br 85%"}, {"frequency_cm-1": 67, "symmetry": "A2 (∥ c)", "relative_intensity": 18, "raman_active": false, "kinetic_energy": "Br 86%"}, {"frequency_cm-1": 70, "symmetry": "A2 (∥ c)", "relative_intensity": 59, "raman_active": false, "kinetic_energy": "Br 63%, Cs 33%"}, {"frequency_cm-1": 70, "symmetry": "A1", "relative_intensity": null, "raman_active": true, "kinetic_energy": "Hg 69%, Br 30%"}, {"frequency_cm-1": 72, "symmetry": "E (⊥ c)", "relative_intensity": 6, "raman_active": true, "kinetic_energy": "Hg 54%, Br 35%"}, {"frequency_cm-1": 72, "symmetry": "E (⊥ c)", "relative_intensity": 4, "raman_active": true, "kinetic_energy": "Br 68%, Hg 27%"}, {"frequency_cm-1": 76, "symmetry": "E (⊥ c)", "relative_intensity": 13, "raman_active": true, "kinetic_energy": "Br 77%, Cs 20%"}, {"frequency_cm-1": 125, "symmetry": "E (⊥ c)", "relative_intensity": 84, "raman_active": true, "kinetic_energy": "Br 94%", "motion": "stretches Hg–Br"}, {"frequency_cm-1": 136, "symmetry": "A2 (∥ c)", "relative_intensity": 34, "raman_active": false, "kinetic_energy": "Br 92%", "motion": "stretches Hg–Br"}, {"frequency_cm-1": 141, "symmetry": "A1", "relative_intensity": null, "raman_active": true, "kinetic_energy": "Br 100%", "motion": "stretches Hg–Br"}, {"frequency_cm-1": 178, "symmetry": "E (⊥ c)", "relative_intensity": 21, "raman_active": true, "kinetic_energy": "Br 97%", "motion": "stretches Hg–Br"}, {"frequency_cm-1": 209, "symmetry": "A2 (∥ c)", "relative_intensity": 65, "raman_active": false, "kinetic_energy": "Br 62%, Hg 38%", "motion": "stretches Hg–Br"}, {"frequency_cm-1": 214, "symmetry": "E (⊥ c)", "relative_intensity": 76, "raman_active": true, "kinetic_energy": "Br 65%, Hg 35%", "motion": "stretches Hg–Br"}]}, "structure": {"cell": {"a": 8, "c": 9.722}, "sites": [["Cs", "3a", 0.3018, 0, "1/3"], ["Hg", "3b", 0.3299, 0, "5/6"], ["Br", "3a", 0.7902, 0, "1/3"], ["Br", "6c", 0.2429, 0.7341, 0.0092]], "relaxed_in": "r²SCAN+rVV10", "starting_structure": "a calculated one from the Materials Cloud three-dimensional crystals database, as copied in the data set Massive Atomic Diversity"}, "ground_state": {"method": "r²SCAN+rVV10", "program": "dft", "energy_above_hull_meV_per_atom": 0, "magnetic_order": "none"}, "notes_on_the_results": {"notes": ["The second strongest line, at 125 cm⁻¹, is 84% as strong as the strongest, so a small error could make them change places.", "The Born charges, as means over directions and each element's atoms, are 1.33 for Cs, 2.58 for Hg and −1.30 for Br. A line's dipole needn't follow from the mean Born charges, since their principal values run from −2.78 to −0.80 for Br."]}, "run_times": {"this_property": ["r²SCAN+rVV10 finite-difference Γ-point phonons with their ground state (15 atoms, 36 k-points): 93 s on 16 vCPUs (AMD EPYC).", "r²SCAN DFPT permittivity and Born charges with their ground state (15 atoms, 36 k-points, further k-points of its own for the field's response): 31 s on 16 vCPUs (AMD EPYC).", "Together these used 33 vCPU-minutes."]}}